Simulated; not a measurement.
{"formula": "BaNd2CuO5", "space_group": "P4/mbm", "property": "the electronic and static permittivities, Born charges and optical vibrations at Γ", "method": {"name": "the dielectric response, starting from the crystal as relaxed in HSE06+D3", "program": "our DFT code", "run_in": "HSE06+D3", "as_run": ["Our DFT code calculated the response to a field and the vibrations at Γ by perturbation theory in HSE06+D3, for the relaxed crystal, in its magnetic order. The force constants come from a coarser k-mesh than usual, on which soft polar vibrations come out too soft."], "by_quantity": ["birefringence: HSE06+D3, of the electrons alone, at long wavelengths; in size", "refractive index: HSE06+D3, of the electrons alone, at long wavelengths"], "in_general": "Perturbation theory gives the electronic permittivity and, except in most magnets, the Born charges. Where it can't take the ground state's functional, another stands in. Harmonic vibrations give the ions' part. Against measurements, r²SCAN's electronic permittivity was typically 5% off (HSE06's 2%), at worst 31% high or 66% low, and the top frequency 3%. Across 120 crystals, r²SCAN's static permittivity was typically 4% off below 20, and 21% above. Our DFT code gives the electrons' response and force constants. A repeat uses VASP. Our own scripts take slopes where runs give only forces or Berry phases, impose symmetry and sum rules, find the modes, and apply Gonze and Lee's formulas.", "caveats": ["Our PAW files hold the 4f electrons of Nd in the core, as those of a trivalent ion, so its 4f moments and levels are left out unless a method treats that shell by name."]}, "notes": ["Our DFT code calculated the response to a field and the vibrations at Γ by perturbation theory in HSE06+D3, for the relaxed crystal, in its magnetic order. The force constants come from a coarser k-mesh than usual, on which soft polar vibrations come out too soft."], "values": {"electronic_permittivity": 4.47, "static_permittivity": 19.2, "refractive_index": 2.115, "birefringence": 0.022, "lowest_optical_vibration_at_Γ_in_cm⁻¹": 91, "highest_vibration_at_Γ_without_the_longitudinal_shift_in_cm⁻¹": 690, "highest_vibration_at_Γ_with_the_longitudinal_shift_in_cm⁻¹": 690}, "structure": {"cell": {"a": 6.634, "c": 5.766}, "sites": [["Ba", "2a", 0, 0, 0], ["Nd", "4h", 0.1716, 0.6716, 0.5], ["Cu", "2d", 0, 0.5, 0], ["O", "2b", 0, 0, 0.5], ["O", "8k", 0.36, 0.86, 0.2406]], "relaxed_in": "HSE06+D3", "starting_structure": "a measured one from the Crystallography Open Database"}, "notes_on_the_results": {"notes": ["Electronic permittivity ε∞, with the ions held: 4.44 in the plane of a and b and 4.53 along c, with a mean of 4.47. Well below the gap and above the vibrations, the mean gives a refractive index of 2.115, and the birefringence is 0.022, with the higher index for a field along c.", "Born charges in e, as means over directions: Ba +2.82, Nd +4.01 (principal values +3.61, +3.88 and +4.54), Cu +1.58 (principal values +0.33, +1.87 and +2.52), O1 −2.64 (principal values −2.94, −2.94 and −2.04), O2 −2.44 (principal values −3.05, −2.17 and −2.11).", "Static permittivity, with the ions free and the cell held: 19.0 in the plane of a and b and 19.5 along c, with a mean of 19.2. Of the 14.7 that the ions add to the mean, 2.97 comes from the vibration at 261 cm⁻¹ (kinetic energy 72% O and 26% Cu), 2.64 from that at 107 cm⁻¹ (72% Ba and 12% O) and 2.47 from that at 157 cm⁻¹ (67% Cu and 17% O). The lowest vibration that adds 0.1 or more is at 99 cm⁻¹ (71% Ba and 26% Nd), and adds 0.69. The polar vibrations' mean frequency, weighted by what each adds and taken over inverse squares, is 166 cm⁻¹.", "Optical vibrations at Γ, without the longitudinal shift, run from 91 to 690 cm⁻¹, and number 51. The lowest one's kinetic energy is 91% Ba, and the highest one's 99% O. With the field that a long polar wave brings, the polar vibrations reach 679 cm⁻¹ at most, so the highest frequency is still the 690 of one that isn't polar."]}, "run_times": {"this_calculation": ["Our DFT code, HSE06+D3 DFPT Γ-point phonons with their ground state (18 atoms, 3×3×3 k-mesh, spin-polarised): 14 min on 32 vCPUs (AMD EPYC).", "Our DFT code, HSE06 single point (18 atoms, 3×3×3 k-mesh, spin-polarised): 67 s on 16 vCPUs (AMD EPYC).", "Our DFT code, HSE06 DFPT permittivity and Born charges with their ground state (18 atoms, 3×3×3 k-mesh, 6×6×6 k-mesh for the field's response in a reduced basis, 2×2×2 k-mesh for the exact exchange in that response, spin-polarised): 21 min on 32 vCPUs (AMD EPYC).", "Together these used 19 vCPU-hours."]}}